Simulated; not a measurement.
{"formula": "AgAlO2", "space_group": "R-3m", "property": "point defect", "of": {"defect": "Mg on Al's site"}, "method": {"name": "r²SCAN supercell at one k-point, searched from several starting structures in PBEsol, corrected for its size, and set against HSE06's band edges", "program": "VASP 6.6.1, with our DFT code for the band edges and the permittivity, and pydefect 0.10.1 for the correction", "known_error": "Twenty-four acceptors' levels were 0.26 eV from measured ones on average, and mostly too deep; formation energies were 0.5 eV off for Schottky and Frenkel pairs, nearly all in halides, and a like calculation of neutral oxygen vacancies was 0.8 eV off."}, "notes": ["Charges from +1 to −1 were calculated, in a supercell of 72 atoms whose images lie 9.5 Å apart. There, at one mean-value k-point, away from Γ, VASP relaxed six defect structures with PBEsol, and then, with r²SCAN, the best at each charge that the defect held. A relaxation stops, often at its first step in the second functional, once it is predicted to gain under 4 meV more in the first or 8 meV in the second, and that gain is counted. One that runs out of steps may have up to 50 meV left. The size correction (after Kumagai and Oba) uses a static permittivity of 8.1 to 11.0 by axis.", "The remaining notes are on the crystal's structure and ground state.", "r²SCAN puts Cu's and Ag's filled d levels too high, so such a compound's gap is typically 0.8 to 1.5 eV too narrow, and can close."], "caution": "Some of these results are doubtful; see the notes after them.", "values": {"host_band_gap_eV": 2.8, "stable_charges": [0, -1], "transition_levels": [{"charges": "0/-1", "above_valence_band_eV": 0.15, "below_conduction_band_eV": 2.65, "kind": "shallow acceptor"}], "formation_energy_with_fermi_level_at_valence_band_top_eV": {"0": 1.83, "-1": 1.98}, "formation_energy_with_fermi_level_in_mid_gap_eV": 0.58, "growth_for_these_energies": {"chemical_potentials_from_elements_at_0_K_eV": {"Mg": -5.33, "Al": -6.9}, "in_equilibrium_with": ["elemental Ag", "solid Al₂O₃ from the Materials Project", "solid MgAl₂O₄ from the Materials Project"]}}, "structure": {"cell": {"a": 2.88, "c": 18.39}, "sites": [["Ag", "3a", 0, 0, 0], ["Al", "3b", 0, 0, 0.5], ["O", "6c", 0, 0, 0.1148]], "relaxed_in": "r²SCAN", "starting_structure": "a calculated one from the Materials Cloud three-dimensional crystals database, as copied in the data set Massive Atomic Diversity"}, "ground_state": {"method": "r²SCAN", "program": "our DFT code", "energy_above_hull_meV_per_atom": 0, "magnetic_order": "none"}, "notes_on_the_results": {"notes": ["Aligned by the mean electrostatic potential, HSE06's valence-band top lies 0.72 eV below r²SCAN's, and its conduction-band bottom 0.23 eV above r²SCAN's, whose gap is 1.86 eV with the supercell's settings. Unless it is said below, a deep level stays put while those edges move, so its depth changes by that edge's shift.", "The level (0/−1) is shallow: no deeper state of its hole was found by a search that began in PBEsol, and a hydrogen-like model with a calculated band mass of 1.1 free-electron masses binds it by roughly 0.15 eV.", "At a charge of −1, it has 6 O at 2.04 Å, where Al had 6 O at 1.92 Å.", "By these energies the crystal can't form from O₂ at 1000 K and 1 bar (−1.10 eV for O), so the growth that needs the least of that gas is taken, whether or not it is the best.", "With the Fermi level less than 0.82 eV below the conduction-band bottom its energy is below zero, so it would form until it had pushed the Fermi level back.", "Only the nearest neighbours are listed, so longer bonds may be left out. HSE06 often makes so wide a gap too narrow, by a few tenths of an eV or, in the widest, by over 2 eV, so levels may lie further from one edge or both than is given, and one just inside the true gap may be missed. The edges' error also passes into the formation energies of charged states, and of those with a shallow or localised carrier."]}, "run_times": {"this_property": ["Our DFT code, r²SCAN single point (4 atoms, 256 k-points): 3 s on 4 vCPUs (AMD EPYC).", "Our DFT code, HSE06 single point with band energies (4 atoms, 256 k-points, bands at 2 k-points): 15 s on 16 vCPUs (AMD EPYC).", "Our DFT code, r²SCAN single point with band energies (4 atoms, 400 k-points, bands at 4 k-points): 5 s on 4 vCPUs (AMD EPYC).", "Our DFT code, r²SCAN DFPT Γ-point phonons, permittivity and Born charges with their ground state (4 atoms, 256 k-points, 256-point k-mesh for the density and further k-points of its own for the field's response): 12 s on 4 vCPUs (AMD EPYC).", "pydefect, finite-size charge corrections, 5 runs: 2 s each on 4 vCPUs (Intel Xeon), summing to 10 s.", "Its runs, timed or not, include those on the perfect crystal, and any on an element, but not those behind its hull of competing phases."]}}